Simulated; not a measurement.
{"formula": "SnSi2S6", "space_group": "C2/c", "property": "lattice thermal conductivity", "of": {"temperature_K": 600}, "method": {"name": "the phonons' Boltzmann equation with three-phonon, four-phonon and isotope scattering, and wave-like tunnelling between branches, on forces from r²SCAN", "program": "The DFT code, phono3py 4.13 and FourPhonon 1.3, with our own scripts for the force constants", "known_error": "In our test of r²SCAN near 300 K on 44 crystals that are bonded in three dimensions, it lay typically 13% above single crystals' measured values and 50% above polycrystals', and one in ten was off by a factor of 2."}, "notes": ["Sn and Si are ordered here on sites with like surroundings, over which a real sample may mix them at random. The conductivity is the ordered model's. Scattering by disorder is left out, so the disordered alloy's may be several times lower, above all where it mixes unlike masses.", "The conductivity is a mean over directions, for the perfect lattice as it is at 0 K, whether or not that survives to this temperature.", "The force constants were fitted to the forces in 78 randomly displaced supercells, with Born charges found by perturbation theory with r²SCAN.", "The strongest bonds set the cubic forces' share, which says little of a loosely held atom.", "The carriers' medians are weighted by the heat that each mode carries, and that of the free path needn't be the product of the other two. These medians follow whichever modes still carry the heat, so more scattering can raise them.", "Branches are counted from the lowest at each wavevector.", "The phonons' mesh has 450 wavevectors, and a listed mode's share of the heat is that of all its equivalent wavevectors together. The modes nearest Γ also stand for the longer waves that the mesh misses, so their shares, and those of the lowest frequencies, depend on the mesh. The four-phonon rates are sampled at random, so the lifetime and share of a mode that is scattered mostly that way can be far off.", "Tunnelling between branches is in the conductivity, and is left out of the shares of the heat and of the medians.", "An element's sites are numbered in the order in which the structure lists them.", "Wavevectors q are in the reciprocal axes of the conventional cell.", "The values leave out spin–orbit coupling.", "The remaining notes are on the crystal's structure and ground state.", "The gap in r²SCAN is typically 20 to 30% too narrow, by our tests."], "values": {"conductivity_W_per_m_K": 1.3, "conductivity_by_axis_W_per_m_K": {"a": 1.4, "b": 1.2, "c": 1.3}, "isotopically_pure_conductivity_W_per_m_K": 1.3, "conductivity_in_100_nm_grains_W_per_m_K": 1.0, "conductivity_by_axis_within_one_100_nm_grain_W_per_m_K": {"a": 1.1, "b": 1.0, "c": 1.0}, "frequency_below_which_heat_is_carried_in_100_nm_grains_cm-1": {"50%": 39, "90%": 138}, "percent_of_heat_by_the_lowest_three_branches_in_100_nm_grains": 71, "lattice_thermal_diffusivity_mm2_per_s": 0.8, "isochoric_heat_capacity_MJ_per_m3_K": 1.65, "heat_carriers": {"median_free_path_nm": 24, "median_speed_km_per_s": 2.4, "median_lifetime_ps": 9.1, "percent_of_heat_capacity_that_carries_half_the_heat": 0.55}, "frequency_below_which_heat_is_carried_cm-1": {"50%": 35, "90%": 122}, "percent_of_heat_by_frequency_cm-1": {"0 to 25": 27, "25 to 50": 46, "50 to 75": 13, "75 to 100": 2, "100 to 125": 3, "125 to 150": 2, "150 to 175": 0, "175 to 200": 1, "200 to 225": 0, "over 225": 5}, "percent_of_heat_by_branch": {"1": 32, "2": 26, "3": 19, "4": 4, "5": 3, "6": 1, "7 to 54": 15}, "modes_that_carry_the_most_heat": [{"branch": 1, "at": "q = (1/5, 0, −1/9)", "equivalent_wavevectors": 2, "frequency_cm-1": 17, "speed_km_per_s": 3.0, "lifetime_ps": 39, "percent_of_heat": 2.7}, {"branch": 3, "at": "q = (0, 0, 1/9)", "equivalent_wavevectors": 2, "frequency_cm-1": 27, "speed_km_per_s": 3.6, "lifetime_ps": 24, "percent_of_heat": 2.5}, {"branch": 2, "at": "q = (0, 1/5, 0)", "equivalent_wavevectors": 2, "frequency_cm-1": 17, "speed_km_per_s": 3.2, "lifetime_ps": 36, "percent_of_heat": 2.2}, {"branch": 1, "at": "q = (0, 0, 1/9)", "equivalent_wavevectors": 2, "frequency_cm-1": 18, "speed_km_per_s": 3.0, "lifetime_ps": 30, "percent_of_heat": 2.1}, {"branch": 2, "at": "q = (1/5, 1/5, −1/9)", "equivalent_wavevectors": 4, "frequency_cm-1": 24, "speed_km_per_s": 2.7, "lifetime_ps": 22, "percent_of_heat": 2.0}, {"branch": 3, "at": "q = (1/5, 0, −1/9)", "equivalent_wavevectors": 2, "frequency_cm-1": 26, "speed_km_per_s": 3.5, "lifetime_ps": 20, "percent_of_heat": 1.9}, {"branch": 2, "at": "q = (1/5, 0, 0)", "equivalent_wavevectors": 2, "frequency_cm-1": 20, "speed_km_per_s": 3.3, "lifetime_ps": 25, "percent_of_heat": 1.9}, {"branch": 1, "at": "q = (1/5, 1/5, 0)", "equivalent_wavevectors": 4, "frequency_cm-1": 16, "speed_km_per_s": 2.4, "lifetime_ps": 27, "percent_of_heat": 1.8}], "heat_capacity_weighted_anharmonic_linewidth_percent_of_frequency": 3.8, "that_linewidth_without_four_phonon_scattering_percent": 2.0, "cubic_forces_at_classical_thermal_displacements_percent_of_harmonic": 23, "four_phonon_percent_of_heat_carrying_phonons_scattering": 23, "tunnelling_percent_of_conductivity": 16}, "structure": {"cell": {"a": 12.803, "b": 12.849, "c": 5.873, "beta": 116.48}, "sites": [["Sn", "4e", 0, 0.2083, 0.25], ["Si", "8f", 0.2139, 0.4216, 0.3216], ["S", "8f", 0.1083, 0.0889, 0.6005], ["S", "8f", 0.1281, 0.2883, 0.1004], ["S", "8f", 0.1582, 0.4342, 0.6126]], "relaxed_in": "r²SCAN", "starting_structure": "a calculated one from the Alexandria database"}, "ground_state": {"method": "r²SCAN", "program": "dft", "energy_above_hull_meV_per_atom": 71, "magnetic_order": "none"}, "notes_on_the_results": {"notes": ["The conductivity would be 33% higher without four-phonon scattering, and unchanged in the relaxation-time approximation.", "Our own correction for the longest sound waves, which phono3py's mesh samples poorly, gives 13% of the conductivity.", "The grains' walls are taken to scatter every phonon. The conductivity in grains includes 0.21 W/(m K) of tunnelling, which was calculated again with the walls' scattering added to the modes' widths. The values by axis within one grain include tunnelling.", "Tunnelling isn't calculated again for the mean values without four-phonon scattering and with one isotope of each element, but is held at 0.21 W/(m K).", "By the fitted force constants, the lowest optical mode at Γ is 47 cm⁻¹, with 58% of its kinetic energy on S (28% on S3 and 20% on S1) and 33% on Sn; and the lowest mode of the waves that double the cell, at q = (1/2, 1/2, 0), is 36 cm⁻¹, with 53% of its kinetic energy on S (23% on S1 and 15% on S2), 37% on Sn and 10% on Si. Under 40 cm⁻¹ the fit can be off by tens of cm⁻¹, and can hide a weak instability. A mode can be low because its atoms are heavy, so these shares needn't show which atom is held most loosely.", "A separate calculation of its harmonic spectrum, by frozen waves, found no imaginary mode at its own wavevectors."]}, "run_times": {"this_property": ["Drawing of randomly displaced supercells: 2 s on 4 vCPUs (Intel Xeon).", "r²SCAN single point, 82 runs: from 5 s (54 atoms, 6 k-points) to 41 s (90 atoms, 6 k-points) on 16 vCPUs, summing to 17 min.", "r²SCAN DFPT permittivity and Born charges with their ground state (18 atoms, 45 k-points, further k-points of its own for the field's response): 30 s on 16 vCPUs (Intel Xeon).", "phono3py and FourPhonon, phonon Boltzmann transport with three-phonon scattering and randomly sampled four-phonon processes, after a fit of force constants to given forces (18 atoms, 450 three-phonon q-points): 5.5 min on 16 vCPUs (Intel Xeon).", "Together these used 6.1 vCPU-hours."]}}